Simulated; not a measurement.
{"formula": "CeAm4N5", "space_group": "R-3m", "property": "relaxed structure and formation energy", "method": {"name": "r²SCAN", "program": "dft", "known_error": "On compounds of Pa to Cm in our tests, with or without rVV10, it missed over 50 measured formation enthalpies by 0.07 to 0.08 eV per atom and 147 volumes by 2.2% on average."}, "notes": ["DFT took every step of the relaxation. No distortion of lower symmetry was looked for, except any that an order of spins or orbitals brings, so the crystal may be unstable against one.", "The values with spin–orbit coupling rest on a further run, with no atom moved and the spins started along c. All the others leave it out. With Pa to Cm we haven't tested the coupling's effect on the formation energy against measurement, and it can differ much between functionals and between programs.", "The hull is built from a list of measured and predicted phases of these elements, in the same method. Most of those were relaxed by a learned potential and then loosely by DFT, which in a few left the potential's cell as it was.", "In our tests the cohesive energies of Th to Cm missed by up to 1 eV per atom.", "The density takes Am's mass number as 243.", "The states at the Fermi level are averaged over about 0.1 eV.", "A label such as Am1 counts that element's sites, in the structure's order.", "The formation energy is relative to fcc Ce, distorted double hcp Am (antiferromagnetic in r²SCAN, unlike the real metal) and N₂ molecules.", "Nearly all the compounds of Am from which the hull is built are copies of like elements' compounds, so a missing competing phase is likelier than usual.", "r²SCAN leaves the 4f electron of trivalent Ce at the Fermi level, which can make an insulator a metal. A partly filled 4f shell has several states in r²SCAN, and a calculation can end in one that is up to 0.1 eV per atom above the lowest.", "A partly filled 5f shell has several states in r²SCAN, and a calculation can end in one that is up to 0.1 eV per atom above the lowest, with another gap and another ranking of the magnetic orders. In our tests, r²SCAN's volumes for metals with moments on americium ran from 4 to 15% too large. In our tests against measurement, r²SCAN bound trivalent americium too weakly, by about 0.8 eV for each Am atom, and tetravalent by 0.4. So it can make americium divalent where it really isn't.", "The moments on americium are the spins alone, without the orbital moment. In trivalent americium, the usual kind, the orbital moment cancels the spin, so americium may really have no moment.", "Americium has no stable isotope, so this crystal is radioactive.", "DFT can miss strong correlation in the 5f bands of americium, so the real states at the Fermi level may be quite different.", "r²SCAN can give a metal moments that are too large, or that the real one lacks, and can choose the wrong order."], "caution": "Some of these results are doubtful; see the notes after them.", "values": {"formation_energy_eV_per_atom": -1.385, "energy_above_hull_meV_per_atom": 0, "cohesive_energy_eV_per_atom": 5.09, "band_gap_eV": 0.0, "states_at_fermi_level_per_eV_per_atom": 0.92, "unenhanced_sommerfeld_coefficient_mJ_per_K2_per_mol_of_atoms": 2.16, "density_g_per_cm3": 12.37, "volume_Å3_per_atom": 15.87, "magnetic_order": "antiferromagnetic", "kind_of_order_is_decided_in_this_method": true, "net_moment_μB_per_formula_unit": 0.0, "formation_energy_with_spin_orbit_eV_per_atom": -1.468, "band_gap_with_spin_orbit_eV": 0.0, "states_at_fermi_level_with_spin_orbit_per_eV_per_atom": 1.14, "dimensions_of_bonding": 3, "is_polar": false, "nearest_neighbours_Å": {"Ce–N": 2.46, "Am–N": 2.47}, "neighbours": {"Ce": "6 N at 2.46 Å, 6 Ce at 3.55 Å and 6 Am at 3.58 Å [CeN₆ octahedron]", "Am1": "6 N (3 at 2.50 and 3 at 2.54 Å) [AmN₆ octahedron]", "Am2": "6 N (3 at 2.47 and 3 at 2.59 Å), 9 Am (3 at 3.54 and 6 at 3.55 Å) and 3 Ce at 3.58 Å [AmN₆ octahedron]", "N1": "6 Am at 2.50 Å", "N2": "6 Am (3 at 2.47 and 3 at 2.54 Å)", "N3": "3 Ce at 2.46 Å and 3 Am at 2.59 Å"}, "shortest_distances_of_other_pairs_Å": {"Am–Am": 3.52}, "lowest_mixture_of_other_formulas": [{"formula": "CeAm5N6", "space_group": "C2/m", "share_of_atoms": 0.9, "formation_energy_eV_per_atom": -1.367, "structure_is_by_analogy": true}, {"formula": "CeAmN2", "space_group": "R-3m", "share_of_atoms": 0.1, "formation_energy_eV_per_atom": -1.504, "structure_is_by_analogy": true}], "energy_above_that_mixture_meV_per_atom": -4}, "structure": {"cell": {"a": 3.555, "c": 43.496}, "sites": [["Ce", "3a", 0, 0, 0], ["Am", "6c", 0, 0, 0.1996], ["Am", "6c", 0, 0, 0.4009], ["N", "3b", 0, 0, 0.5], ["N", "6c", 0, 0, 0.0993], ["N", "6c", 0, 0, 0.3022]], "relaxed_in": "r²SCAN", "before_relaxation": {"source": "a guess, made by putting other elements into another crystal's structure, with its cell estimated from like compounds, by learned potentials and a fit to DFT's volumes", "space_group": "R-3m", "cell": {"a": 3.539, "c": 43.385}, "sites": [["Ce", "3a", 0, 0, 0], ["Am", "6c", 0, 0, 0.1998], ["Am", "6c", 0, 0, 0.4007], ["N", "3b", 0, 0, 0.5], ["N", "6c", 0, 0, 0.1006], ["N", "6c", 0, 0, 0.2988]]}}, "notes_on_the_results": {"notes": ["Through its 6 N, Ce shares edges with 6 Ce and 6 Am, and corners with 6 Am. Through its 6 N, Am1 shares edges with 12 Am, and corners with 6 Am (Am–N–Am 178 to 180°). Through its 6 N, Am2 shares edges with 3 Ce and 9 Am, and corners with 3 Ce and 3 Am (Am–N–Am 178°).", "Another structure of this formula, one built by analogy with a form of CeSm₄N₅, in space group I4/m, lies 7 meV per atom above the crystal.", "The relaxed crystal is itself among the listed phases, one built by analogy with a form of CeU₄N₅.", "Spin–orbit coupling's change in the states at the Fermi level is so large that it may come from a sharp peak in the density of states, and is then unreliable."]}, "run_times": {"relaxation_and_ground_state": ["r²SCAN single point, 8 runs (spin-polarised): from 63 s to 2.4 min (both of those: 10 atoms, 200 k-points, light settings) on 4 vCPUs (Intel Xeon), summing to 13 min.", "r²SCAN single point, 23 runs (spin-polarised): from 17 s (20 atoms, 49 k-points, light settings) to 18 min (40 atoms, 400 k-points, light settings) on 16 vCPUs, summing to 59 min.", "r²SCAN relaxation, 2 runs (10 atoms, 242 k-points, spin-polarised): 55 s (8 steps) and 3.4 min (7 steps) on 16 vCPUs.", "r²SCAN single point with band energies (20 atoms, 361 k-points, bands at 91 k-points, spin-polarised): 4.8 min on 16 vCPUs (Intel Xeon).", "r²SCAN single point with density of states (20 atoms, 64 k-points, 512-point k-mesh for the density of states, spin-polarised): 60 s on 16 vCPUs (Intel Xeon).", "r²SCAN+SOC single point with density of states (20 atoms, 64 k-points, 512-point k-mesh for the density of states): 8.9 min on 16 vCPUs (Intel Xeon).", "Together these used 22 vCPU-hours."]}}